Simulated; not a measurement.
{"fragment": "AlCl3", "formula": "AlCl3", "covered_by": "CH3CH(CH3)O*, 5 in the cell, or 3.6 a nm²", "face": "Al₃Ti(110)", "about": "Part of a network of reactions for the thermal atomic layer deposition of Al3Ti on itself. The slab was cut from the crystal at rev-vdW-DF2's lattice (a = 3.833, c = 8.610 Å), and is 8.1 Å thick, with its lowest 57% of atoms held and Al outermost. In rev-vdW-DF2 it had the lowest surface energy of 23 endings of 9 low-index faces that aren't polar, each in its smallest cell, at chemical potentials midway between those of the film's equilibria with its two neighbouring solids. In rev-vdW-DF2's tests of this slab with Cl, CO and an adatom, a finer k-mesh than the energies' moved an energy of adsorption by up to 0.03 eV (1.9%), a wider cell (where the site was the same) by 0.007 eV (0.5%), and more held layers by 0.07 eV (4.5%), where the percentages are of those energies' mean size.", "method": "Plane-wave PAW DFT in our DFT code. rev-vdW-DF2 made the structures and vibrations, from starts that learned potentials proposed, and r²SCAN+rVV10, optB88-vdW and RPBE are single points on those structures. optB88-vdW is close kin to rev-vdW-DF2, so their agreement shows little. RPBE has no dispersion, so it binds large fragments too weakly, to the slab and to each other. A star marks what is adsorbed. Energies are electronic, with no zero-point energy unless they say so. PET-MAD ran with D3 dispersion. The slab is Al66Ti18, with its lowest 48 atoms held, in a cell of 1.40 nm² by 27.5 Å, with a dipole correction. Its k-mesh is 2×2 shifted for structures and 3×3 shifted for energies, which are extrapolated from a Gaussian smearing of 0.2 eV. Each energy had a search for lower electronic states. rev-vdW-DF2's also tested for a magnet, and the other methods have spin only where it found one. In a bond or a structure the slab's atoms are marked (s) and the layer's (l), and z is from the slab's highest atom under the layer alone. Atoms count as bonded within 1.22 times the sum of their covalent radii plus 0.1 Å, and hollows of different stacking aren't told apart. Wavenumbers are with the slab held still, so by the reduced mass the stretch of a bond to one of its atoms is too low, by up to about half where that atom is much the lighter. The layer is held still too, so the stretch of a heavy atom's bond to one of its light atoms can be several times too low. The layer's copies are spectators, and whatever the equation names is added to them. Every structure has that same count, which stay whole on the slab but are arranged anew, and its energy is taken against the layer alone, as its own search arranged it, which needn't be the lowest way. What is added can squeeze the spectators into the rest of a small cell, which can cost more than on a wide face at this coverage. Only a metal atom that is added, bare or in a complex, may bond to spectators, and not if one of its ligands is their like. Any other bond to one counts as another species, and so as another step. Whether such a layer would form, or last at a process's temperature, isn't tested here.", "the_layer_alone_in_rev-vdW-DF2": {"copies_by_their_bonds": {"O to 2 Al": 5}}, "known_errors": ["Against 9 binding energies of H, O and small molecules on Ru, Rh and Ir, derived from measurements, the mean absolute error was 0.33 eV (29% of the mean size) in rev-vdW-DF2, 0.49 (43%) in r²SCAN+rVV10, 0.33 (29%) in optB88-vdW and 0.29 (25%) in RPBE. In rev-vdW-DF2, all of them were too strong. RPBE's error is mostly that of NH₃ and two alkanes, which it binds too weakly or not at all. In rev-vdW-DF2, 7 differences between them of over 0.2 eV (0.61 on average) were 25% off, and 100% had the right sign. So rev-vdW-DF2 missed our pass mark (0.2 eV and 25%, with differences under 50% off and 85% right in sign). Trends between faces are barely tested. No measured case had a halogen, a precursor or a large ligand, or was on Mo or a compound.", "In all 26 whole reactions that were checked against tabulated enthalpies (of metal halides, carbonyls and RuO₄), all four methods put the way from the gaseous precursor to the film too far uphill, by a mean 1.6 to 1.9 eV a molecule (47% to 57% of the mean size). Their spread doesn't show this error, and how it's shared among the steps is unknown.", "That check is of clean faces. Among spectators only two values were checked, water's binding among O on Ru and CO's barrier to burning among O on Rh (with 0.44 of a layer, against the measured 0.5), and the mean absolute error was 0.18 eV (20% of the mean size) in rev-vdW-DF2, 0.33 (37%) in r²SCAN+rVV10, 0.18 (21%) in optB88-vdW and 0.27 (30%) in RPBE. These are too few for a pass.", "A lower arrangement may exist. A fragment that is no step's reactant has seldom had such a start.", "Of 161 random states and tops on covered faces, a search twice as long from another seed found one lower by over 0.1 eV for 29 (18%), by 1.12 eV at most, and only a higher one for 25. It found one for 1 of the 2 that had none.", "In 14 random cases with no spin in the narrower cells, VASP's r²SCAN+rVV10 gave the saddles' heights over their two ends within 0.008 eV of this program's on average (1.0% of their mean size), and 0.04 eV at worst."], "search": "The learned potential PET-MAD relaxed 56 starts, and then 32 changes to the lowest. The starts brought the free molecule down onto the layer or into a hole in it, or took its poses from the clean face, so a lower form may lie behind a barrier. Some were set aside, as it broke up (3 starts). Another learned potential relaxed the lowest again. DFT relaxed 6 of the proposed structures.", "reaction": "AlCl3(g) → AlCl3*", "its_energy_eV": {"covered": {"rev-vdW-DF2": -1.93, "r²SCAN+rVV10": -2.15, "optB88-vdW": -2.02, "RPBE": 0.1, "range": "2.25 eV, 145% of their mean size (0.22 eV without RPBE)", "signs": "differ, but only by RPBE's"}, "clean": {"rev-vdW-DF2": -2.06, "r²SCAN+rVV10": -2.14, "optB88-vdW": -2.05, "RPBE": -1.22}}, "rise_from_the_clean_face_eV": {"rev-vdW-DF2": 0.13, "r²SCAN+rVV10": 0.0, "optB88-vdW": 0.03, "RPBE": 1.32, "range": "1.32 eV, 357% of their mean size (0.13 eV without RPBE)", "signs": "too near zero to tell"}, "entrance": "PET-MAD pressed the molecule through the layer onto the slab and lifted it off in several ways, and DFT relaxed only the highest point of the lowest one or two, with the height of its centre held and springs that keep its bonds from stretching far, which can raise it. A point whose layer then moved by over 0.8 Å is passed over, so the easiest way in may be lower. It lay 5.8 Å from the slab, and at 0.27 eV against the free molecule in rev-vdW-DF2. It was still 1.4 Å above the layer there, so that energy probably comes from bending the molecule or rearranging the layer, which weren't told apart. It may be a real cost of getting ready to bind, or may be the search's. The layer moved by up to 0.4 Å in that relaxation, so a point further in may lie higher.", "in_rev-vdW-DF2": {"bonded": "Al to 4 Al and 1 Ti; Cl to 1 Al (×2)", "bonded_on_the_clean_face": "Al to 4 Al and 1 Ti; Cl to 1 Al (×2)", "bonds_to_the_slab_Å": {"Al1–Ti(s)": [2.69], "Al1–Al(s)": [2.85, 2.96, 2.97, 3.04], "Cl2–Al(s)": [2.43], "Cl4–Al(s)": [2.47]}, "own_bonds_Å": {"Al1–Cl2": 2.38, "Al1–Cl3": 2.19, "Al1–Cl4": 2.36}, "bader_charge_e": -1.32, "bader_charges_e": {"Al1": 1.23, "Cl2": -0.87, "Cl3": -0.82, "Cl4": -0.86}, "work_function_eV": {"the_layer_alone": 2.86, "with_it": 3.52}, "wavenumbers_cm-1": "71 76 87 110 145 148 153 172 211 286 307 423", "to_the_nearest_spectators_Å": ["Cl4–H(l) 2.45", "Cl4–H(l) 2.67", "Cl2–H(l) 2.73"], "structure_Å": "Al1 0.00 0.00 1.39; Cl2 -1.45 1.63 2.36; Cl3 1.56 0.32 2.90; Cl4 -1.24 -1.73 2.41; Ti(s) 0.11 -0.11 -1.29; Al(s) -1.26 -2.31 0.01; Al(s) 1.50 2.03 -0.14; Al(s) 1.41 -2.26 -0.08; Al(s) -1.33 2.07 -0.03; H(l) 0.84 -2.76 3.16; H(l) -3.50 -2.88 3.26; H(l) -0.30 4.04 1.80"}, "doubts": ["Some of these results are doubtful; see the notes after them."], "notes_on_the_results": {"doubts": ["In rev-vdW-DF2 1 of 6 starts of AlCl3* didn't stay as they were. The lowest of those became AlCl2* + Cl*, 0.01 eV above the given state, which may be short-lived."]}, "run_times": ["a search for a fragment's layers with the learned potential PET-MAD (216 atoms): 9,091 s on 16 vCPUs (AMD EPYC).", "anneals by molecular dynamics, and relaxations with a learned potential, and not DFT (139 atoms): 122 s on one shared H100.", "relaxations with a learned potential, and not DFT, 2 runs (139 to 143 atoms): 2 s each on one shared H100.", "rev-vdW-DF2 relaxation of a slab in our DFT code, 11 runs (139 to 143 atoms): 97 to 324 s each on 16 vCPUs (AMD EPYC, Intel Xeon).", "rev-vdW-DF2 single point on a slab in our DFT code, with a search for lower electronic states, 4 runs (139 to 143 atoms): 31 to 415 s each on 16 vCPUs (AMD EPYC, Intel Xeon).", "a search for a fragment's poses with the learned potential PET-MAD (88 atoms): 512 s on 16 vCPUs (AMD EPYC).", "a search for a fragment's poses among spectators with the learned potential PET-MAD (143 atoms): 1,414 s on 16 vCPUs (Intel Xeon).", "r²SCAN+rVV10 single point on a slab in our DFT code, with a search for lower electronic states, 3 runs (139 to 143 atoms): 195 to 234 s each on 16 vCPUs (AMD EPYC, Intel Xeon).", "optB88-vdW single point on a slab in our DFT code, with a search for lower electronic states, 3 runs (139 to 143 atoms): 60 to 99 s each on 16 vCPUs (AMD EPYC, Intel Xeon).", "RPBE single point on a slab in our DFT code, with a search for lower electronic states, 3 runs (139 to 143 atoms): 35 to 60 s each on 16 vCPUs (AMD EPYC, Intel Xeon).", "rev-vdW-DF2 force constants of an adsorbate by finite differences in our DFT code (143 atoms): 374 s on 16 vCPUs (AMD EPYC).", "rev-vdW-DF2 relaxation with a molecule's height held in our DFT code, with the learned potential PET-MAD choosing the steps, 2 runs (143 atoms): 191 to 302 s each on 16 vCPUs (AMD EPYC, Intel Xeon)."]}